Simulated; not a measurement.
{"material": "amorphous Al₁O₁.₂₉N₀.₁₄ on Si", "family": "amorphous insulators on silicon, germanium and other cubic channels", "design": {"channel": "Si", "host": "Al", "guest": null, "share": 0.2, "nitrogen": 0.1}, "what": "one periodic stack of amorphous Al₁O₁.₂₉N₀.₁₄ and Si(001), with two interfaces", "formula": "Al58N10O88Si88", "method": "A stack is periodic, with two abrupt interfaces on Si(001), and has no native oxide, interlayer, hydrogen or fixed charge. The insulator has just enough extra anions to take the electrons of the faces' cut bonds. The insulator was melted and quenched between the faces by the learned potential PET-MAD, with every mass set to 25 u, under restraints that keep the channel whole, its back bonds free of anions, the anions apart and the film unpolarised. Then r²SCAN relaxed it for up to about eight steps at one k-point, with the channel's inner planes held, and lined up the two sides by the potentials at their atoms. The insulator's edges are medians over 6 cells of the glass alone, which PET-MAD quenched and r²SCAN relaxed. They are from PBE0 with 1/ε∞ of exact exchange, in one snapshot of PET-MAD's zero-point and 300 K vibrations. The channel's edges are HSE06's at r²SCAN's lattice, with the valence edge raised as spin–orbit coupling raises r²SCAN's. The code is our DFT code, but for the channel's lattice and spin–orbit shift and the glass's ε∞, which are VASP's.", "check_against_measurements": {"summary": "This method failed its check, against internal photoemission from one group on 12 channels and photoemission from seven groups on silicon. Between channels, a change in the insulator's conduction edge over the channel's valence edge was 0.68 eV off (root mean square), where 0.5 was allowed and predicting no change gives 0.70. A change of insulator was 0.69 eV off for electrons, against 0.64, and 0.87 for holes, against 0.92. Without silica, both were about twice as far off as predicting no change. Against internal photoemission, the conduction edges of insulators other than silica lay 0.5 eV too low on silicon, on average, and 0.5 eV too high on germanium. Barriers for holes were 0.7 eV too high on average, and Al₂O₃'s and HfO₂'s on silicon 0.9 to 2.3 eV too high. Nine of the alloy channels weren't compared, SiGe among them. The channel's gap, which the barrier for electrons subtracts, is unchecked, as are the density, the permittivity and the bonds.", "properties": {}}, "caveats": ["The potential feels no long-range field, and it sets where the ions near the interface end up, and so the interface's dipole. Melting eight pairs again in r²SCAN moved their mean barriers by up to 0.7 eV, and the standard errors leave that out.", "A stack has a gap if r²SCAN gives it over 0.3 eV at its one k-point. The others are averaged in, and the mean is unsound if they are the majority.", "By our own rule, a cell is partly crystallised if its cations' strongest Bragg peak is over half a perfect crystal's. Glassy ones have 0.15 to 0.4 of it, and some lie between.", "The hybrid's gaps of these glasses can miss those of real films by about 2 eV either way. Silica's is 9.9 eV against a measured 8.9 (Afanas'ev and Stesmans, 2000)."], "why_null": "On silicon, melts by this potential put the conduction edges of Al₂O₃, AlN and ZrO₂ 0.9 to 1.7 eV below those from internal photoemission, so such melts' barriers are left null where the cations are mostly Al or mostly Zr.", "against_photoemission": "This very pair wasn't compared. In the check's Al₂O₃ on Si, the insulator's conduction edge over the channel's valence edge is 1.37 eV below the median of 4 series of measurements (whose values span 0.6 eV), and the barrier for holes is 1.87 eV above the median of 6 series of measurements (whose values span 1.0 eV). Nitrogen moves the valence edge, and this design may miss by another amount.", "this_stack": {"electron_barrier_ev": null, "hole_barrier_ev": null, "r2scan_gap_at_one_k_point_ev": 0.033}, "mean_of_all_stacks": {"electron_barrier_ev": null, "hole_barrier_ev": null, "percent_with_a_gap": 60.0}, "partly_crystallised": false, "strongest_bragg_peak_of_the_cations": 0.206, "mean_atom_of_the_channel_faces": {"bonds_to_insulator_anions": 1.875, "bonds_to_insulator_cations": 0.0, "bonds_along_the_face": 0.125, "share_with_under_four_bonds": 0.0}, "largest_force_left_ev_angstrom": 0.043, "quench_ps": 14.4, "structure_from_learned_potential": {"lattice_angstrom": [[10.88, 0.0, 0.0], [0.0, 10.88, 0.0], [0.0, 0.0, 30.886]], "sites_fractional": [["Si", 0.9576, 0.9796, 0.4402], ["Si", 0.2792, 0.255, 0.4433], ["Si", 0.9748, 0.4628, 0.4529], ["Si", 0.2683, 0.7635, 0.4404], ["Si", 0.4765, 0.9683, 0.4404], ["Si", 0.7627, 0.2634, 0.4385], ["Si", 0.4637, 0.4808, 0.4421], ["Si", 0.7752, 0.7509, 0.4442], ["Si", 0.1226, 0.3651, 0.4038], ["Si", 0.3816, 0.1205, 0.3961], ["Si", 0.121, 0.878, 0.4001], ["Si", 0.3664, 0.6202, 0.3952], ["Si", 0.6219, 0.3823, 0.3984], ["Si", 0.8662, 0.1224, 0.3932], ["Si", 0.627, 0.8612, 0.3999], ["Si", 0.8844, 0.6124, 0.4006], ["Si", 0.0016, 0.2479, 0.3538], ["Si", 0.2468, 0.9999, 0.3535], ["Si", 0.0017, 0.7467, 0.3548], ["Si", 0.2391, 0.4933, 0.354], ["Si", 0.5044, 0.2508, 0.353], ["Si", 0.7411, 0.9941, 0.3523], ["Si", 0.4988, 0.7448, 0.3532], ["Si", 0.7502, 0.5025, 0.3538], ["Si", 0.125, 0.125, 0.3082], ["Si", 0.375, 0.375, 0.3082], ["Si", 0.125, 0.625, 0.3082], ["Si", 0.375, 0.875, 0.3082], ["Si", 0.625, 0.125, 0.3082], ["Si", 0.875, 0.375, 0.3082], ["Si", 0.625, 0.625, 0.3082], ["Si", 0.875, 0.875, 0.3082], ["Si", 0.0, 0.0, 0.2642], ["Si", 0.25, 0.25, 0.2642], ["Si", 0.0, 0.5, 0.2642], ["Si", 0.25, 0.75, 0.2642], ["Si", 0.5, 0.0, 0.2642], ["Si", 0.75, 0.25, 0.2642], ["Si", 0.5, 0.5, 0.2642], ["Si", 0.75, 0.75, 0.2642], ["Si", 0.125, 0.375, 0.2202], ["Si", 0.375, 0.125, 0.2202], ["Si", 0.125, 0.875, 0.2202], ["Si", 0.375, 0.625, 0.2202], ["Si", 0.625, 0.375, 0.2202], ["Si", 0.875, 0.125, 0.2202], ["Si", 0.625, 0.875, 0.2202], ["Si", 0.875, 0.625, 0.2202], ["Si", 0.0, 0.25, 0.1761], ["Si", 0.25, 0.0, 0.1761], ["Si", 0.0, 0.75, 0.1761], ["Si", 0.25, 0.5, 0.1761], ["Si", 0.5, 0.25, 0.1761], ["Si", 0.75, 0.0, 0.1761], ["Si", 0.5, 0.75, 0.1761], ["Si", 0.75, 0.5, 0.1761], ["Si", 0.125, 0.125, 0.1321], ["Si", 0.375, 0.375, 0.1321], ["Si", 0.125, 0.625, 0.1321], ["Si", 0.375, 0.875, 0.1321], ["Si", 0.625, 0.125, 0.1321], ["Si", 0.875, 0.375, 0.1321], ["Si", 0.625, 0.625, 0.1321], ["Si", 0.875, 0.875, 0.1321], ["Si", 0.0083, 0.9985, 0.0867], ["Si", 0.2505, 0.2461, 0.0859], ["Si", 0.0013, 0.5023, 0.0862], ["Si", 0.2544, 0.747, 0.0869], ["Si", 0.4946, 0.0107, 0.0895], ["Si", 0.7496, 0.2482, 0.0869], ["Si", 0.508, 0.496, 0.0897], ["Si", 0.7495, 0.7488, 0.0882], ["Si", 0.1359, 0.3822, 0.042], ["Si", 0.3739, 0.1206, 0.0386], ["Si", 0.1396, 0.8763, 0.0408], ["Si", 0.3968, 0.6288, 0.0466], ["Si", 0.6205, 0.3716, 0.0419], ["Si", 0.885, 0.1292, 0.0444], ["Si", 0.6265, 0.8891, 0.0505], ["Si", 0.871, 0.6251, 0.0415], ["Si", 0.9893, 0.2755, 0.999], ["Si", 0.2914, 0.9577, 0.9882], ["Si", 0.9808, 0.7777, 0.0016], ["Si", 0.3072, 0.4759, 0.0039], ["Si", 0.45, 0.2976, 0.9988], ["Si", 0.7689, 0.9857, 0.0039], ["Si", 0.5093, 0.776, 0.0021], ["Si", 0.7652, 0.4752, 0.9964], ["Al", 0.7848, 0.215, 0.6032], ["O", 0.3469, 0.0305, 0.5545], ["Al", 0.679, 0.9598, 0.7299], ["Al", 0.1502, 0.9492, 0.6614], ["O", 0.7129, 0.0236, 0.8585], ["Al", 0.0595, 0.2275, 0.8124], ["O", 0.0408, 0.1951, 0.8688], ["O", 0.7449, 0.5788, 0.6476], ["Al", 0.4818, 0.1632, 0.7482], ["Al", 0.7636, 0.5775, 0.7012], ["O", 0.6664, 0.8328, 0.696], ["Al", 0.1503, 0.1622, 0.9176], ["O", 0.6604, 0.4125, 0.5251], ["Al", 0.3102, 0.4525, 0.8252], ["Al", 0.465, 0.6252, 0.5905], ["O", 0.085, 0.1388, 0.5538], ["O", 0.9803, 0.0629, 0.4823], ["O", 0.2808, 0.2563, 0.5925], ["Al", 0.9095, 0.0917, 0.7456], ["O", 0.2094, 0.9703, 0.7163], ["O", 0.8826, 0.6926, 0.7078], ["O", 0.6344, 0.7334, 0.9762], ["O", 0.1183, 0.623, 0.664], ["O", 0.3349, 0.2028, 0.7212], ["O", 0.2444, 0.171, 0.4842], ["Al", 0.6381, 0.1163, 0.5194], ["Al", 0.2616, 0.8292, 0.7445], ["O", 0.6186, 0.6151, 0.7281], ["O", 0.2115, 0.6961, 0.4831], ["Al", 0.9684, 0.3899, 0.6177], ["O", 0.3147, 0.0021, 0.8607], ["O", 0.6742, 0.1828, 0.4698], ["O", 0.6834, 0.3476, 0.6087], ["O", 0.463, 0.9915, 0.6272], ["Al", 0.4717, 0.9286, 0.5376], ["N", 0.3916, 0.8401, 0.9725], ["O", 0.5236, 0.1574, 0.8748], ["O", 0.1483, 0.9189, 0.5223], ["Al", 0.3199, 0.15, 0.8284], ["O", 0.0405, 0.18, 0.7274], ["Al", 0.842, 0.8356, 0.6796], ["Al", 0.674, 0.8438, 0.8251], ["O", 0.293, 0.2137, 0.8877], ["N", 0.0551, 0.7069, 0.5724], ["N", 0.7953, 0.1824, 0.5452], ["O", 0.6935, 0.4361, 0.7931], ["O", 0.4734, 0.2167, 0.6413], ["Al", 0.3947, 0.921, 0.8204], ["Al", 0.5486, 0.3655, 0.8164], ["Al", 0.8136, 0.3488, 0.5255], ["N", 0.2502, 0.0505, 0.947], ["Al", 0.9385, 0.089, 0.5349], ["O", 0.9341, 0.0911, 0.8021], ["Al", 0.1976, 0.7336, 0.8428], ["O", 0.519, 0.847, 0.8466], ["Al", 0.7464, 0.9554, 0.5915], ["O", 0.4731, 0.276, 0.9464], ["Al", 0.1445, 0.4684, 0.6792], ["Al", 0.4014, 0.1456, 0.5914], ["Al", 0.4032, 0.844, 0.6206], ["O", 0.2925, 0.4107, 0.6656], ["Al", 0.8478, 0.4289, 0.8163], ["O", 0.9504, 0.3399, 0.7843], ["O", 0.8429, 0.9655, 0.7184], ["O", 0.5197, 0.668, 0.9092], ["O", 0.8758, 0.3738, 0.995], ["Al", 0.6488, 0.0806, 0.9111], ["O", 0.6212, 0.6057, 0.5697], ["N", 0.0285, 0.239, 0.9483], ["O", 0.2096, 0.5877, 0.8173], ["O", 0.4085, 0.7882, 0.726], ["N", 0.7165, 0.4983, 0.945], ["Al", 0.3805, 0.0696, 0.9079], ["O", 0.8123, 0.7174, 0.895], ["Al", 0.9194, 0.2496, 0.9032], ["Al", 0.7324, 0.5108, 0.5989], ["O", 0.0384, 0.743, 0.8602], ["Al", 0.368, 0.5953, 0.9109], ["O", 0.4491, 0.4479, 0.587], ["O", 0.3737, 0.8646, 0.458], ["O", 0.2995, 0.6017, 0.5976], ["O", 0.0251, 0.7441, 0.9534], ["O", 0.7143, 0.0824, 0.629], ["O", 0.757, 0.2198, 0.9133], ["O", 0.2441, 0.835, 0.6338], ["Al", 0.4524, 0.8224, 0.9065], ["O", 0.7315, 0.6807, 0.4884], ["O", 0.8738, 0.8816, 0.9937], ["O", 0.4373, 0.7911, 0.5666], ["O", 0.0919, 0.5122, 0.7351], ["N", 0.8641, 0.357, 0.4689], ["O", 0.2746, 0.8287, 0.8023], ["O", 0.3733, 0.3674, 0.4584], ["Al", 0.5644, 0.3504, 0.5674], ["Al", 0.1965, 0.1242, 0.7356], ["Al", 0.4062, 0.3043, 0.6831], ["O", 0.7083, 0.0322, 0.9606], ["Al", 0.2067, 0.0652, 0.5234], ["O", 0.0022, 0.3906, 0.6749], ["O", 0.5768, 0.0731, 0.7103], ["O", 0.1579, 0.0966, 0.6427], ["Al", 0.2872, 0.4258, 0.6012], ["O", 0.801, 0.4324, 0.7215], ["O", 0.7994, 0.8276, 0.6226], ["Al", 0.1215, 0.2057, 0.6033], ["O", 0.4692, 0.5084, 0.8006], ["O", 0.0062, 0.8674, 0.6533], ["Al", 0.5337, 0.7325, 0.6975], ["O", 0.6947, 0.6811, 0.8157], ["O", 0.0271, 0.5234, 0.4983], ["O", 0.1191, 0.7622, 0.7434], ["O", 0.5366, 0.3163, 0.72], ["N", 0.8756, 0.4601, 0.5722], ["Al", 0.6902, 0.3204, 0.7425], ["O", 0.4989, 0.5612, 0.4847], ["O", 0.6139, 0.2253, 0.7885], ["O", 0.5189, 0.0111, 0.4899], ["O", 0.6283, 0.9695, 0.5544], ["O", 0.483, 0.713, 0.6431], ["O", 0.3077, 0.7348, 0.8866], ["Al", 0.8781, 0.9942, 0.845], ["O", 0.527, 0.1984, 0.5556], ["Al", 0.9607, 0.8079, 0.9075], ["O", 0.9449, 0.9624, 0.8944], ["O", 0.8079, 0.2112, 0.7294], ["O", 0.1885, 0.1387, 0.7935], ["O", 0.9349, 0.5659, 0.8108], ["Al", 0.678, 0.6552, 0.9286], ["O", 0.1612, 0.3706, 0.8136], ["Al", 0.5902, 0.0872, 0.8225], ["N", 0.4365, 0.0648, 0.7936], ["Al", 0.7131, 0.3767, 0.9047], ["O", 0.3955, 0.3025, 0.8216], ["Al", 0.1309, 0.7681, 0.5226], ["Al", 0.4357, 0.3128, 0.8911], ["O", 0.5111, 0.9738, 0.9182], ["O", 0.8707, 0.8633, 0.4579], ["O", 0.2975, 0.5435, 0.9575], ["Al", 0.6049, 0.5836, 0.7846], ["O", 0.5831, 0.3844, 0.8717], ["O", 0.355, 0.4601, 0.8806], ["Al", 0.0857, 0.5027, 0.7929], ["Al", 0.635, 0.5741, 0.5123], ["Al", 0.9535, 0.8306, 0.5983], ["O", 0.6531, 0.9597, 0.7844], ["Al", 0.9342, 0.3253, 0.723], ["Al", 0.0424, 0.6625, 0.7132], ["N", 0.1167, 0.4311, 0.5963], ["O", 0.8521, 0.3828, 0.8703], ["Al", 0.5661, 0.0883, 0.6539], ["O", 0.9418, 0.2304, 0.6182], ["Al", 0.1769, 0.6895, 0.6161], ["Al", 0.8791, 0.7012, 0.8388], ["O", 0.8982, 0.9576, 0.5676], ["O", 0.8415, 0.8508, 0.8211], ["Al", 0.0237, 0.5319, 0.5548]]}, "structure_after_r2scan": {"lattice_angstrom": [[10.88, 0.0, 0.0], [0.0, 10.88, 0.0], [0.0, 0.0, 30.886]], "sites_fractional": [["Si", 0.9541, 0.9798, 0.4393], ["Si", 0.2757, 0.2542, 0.4414], ["Si", 0.9714, 0.4632, 0.4515], ["Si", 0.2645, 0.7643, 0.4392], ["Si", 0.4736, 0.969, 0.4391], ["Si", 0.7583, 0.2643, 0.4377], ["Si", 0.4594, 0.481, 0.4406], ["Si", 0.7712, 0.7513, 0.4422], ["Si", 0.119, 0.3652, 0.4032], ["Si", 0.3799, 0.1208, 0.3949], ["Si", 0.1179, 0.8793, 0.3996], ["Si", 0.363, 0.6208, 0.3941], ["Si", 0.6192, 0.3835, 0.3977], ["Si", 0.8635, 0.1235, 0.3926], ["Si", 0.6244, 0.8625, 0.399], ["Si", 0.8826, 0.6125, 0.3999], ["Si", 0.9999, 0.2473, 0.3534], ["Si", 0.2461, 0.999, 0.3531], ["Si", 0.0005, 0.7465, 0.3544], ["Si", 0.2375, 0.4918, 0.3535], ["Si", 0.5036, 0.2507, 0.3525], ["Si", 0.7406, 0.9934, 0.352], ["Si", 0.4975, 0.7444, 0.3528], ["Si", 0.7494, 0.5017, 0.3534], ["Si", 0.125, 0.125, 0.3082], ["Si", 0.375, 0.375, 0.3082], ["Si", 0.125, 0.625, 0.3082], ["Si", 0.375, 0.875, 0.3082], ["Si", 0.625, 0.125, 0.3082], ["Si", 0.875, 0.375, 0.3082], ["Si", 0.625, 0.625, 0.3082], ["Si", 0.875, 0.875, 0.3082], ["Si", 0.0, 0.0, 0.2642], ["Si", 0.25, 0.25, 0.2642], ["Si", 0.0, 0.5, 0.2642], ["Si", 0.25, 0.75, 0.2642], ["Si", 0.5, 0.0, 0.2642], ["Si", 0.75, 0.25, 0.2642], ["Si", 0.5, 0.5, 0.2642], ["Si", 0.75, 0.75, 0.2642], ["Si", 0.125, 0.375, 0.2202], ["Si", 0.375, 0.125, 0.2202], ["Si", 0.125, 0.875, 0.2202], ["Si", 0.375, 0.625, 0.2202], ["Si", 0.625, 0.375, 0.2202], ["Si", 0.875, 0.125, 0.2202], ["Si", 0.625, 0.875, 0.2202], ["Si", 0.875, 0.625, 0.2202], ["Si", 0.0, 0.25, 0.1761], ["Si", 0.25, 0.0, 0.1761], ["Si", 0.0, 0.75, 0.1761], ["Si", 0.25, 0.5, 0.1761], ["Si", 0.5, 0.25, 0.1761], ["Si", 0.75, 0.0, 0.1761], ["Si", 0.5, 0.75, 0.1761], ["Si", 0.75, 0.5, 0.1761], ["Si", 0.125, 0.125, 0.1321], ["Si", 0.375, 0.375, 0.1321], ["Si", 0.125, 0.625, 0.1321], ["Si", 0.375, 0.875, 0.1321], ["Si", 0.625, 0.125, 0.1321], ["Si", 0.875, 0.375, 0.1321], ["Si", 0.625, 0.625, 0.1321], ["Si", 0.875, 0.875, 0.1321], ["Si", 0.0068, 0.9996, 0.0864], ["Si", 0.2483, 0.2468, 0.0858], ["Si", 0.0006, 0.503, 0.0858], ["Si", 0.2533, 0.7484, 0.0868], ["Si", 0.4943, 0.01, 0.0891], ["Si", 0.7491, 0.2481, 0.0867], ["Si", 0.5074, 0.4975, 0.0894], ["Si", 0.7498, 0.7486, 0.0881], ["Si", 0.1345, 0.3836, 0.0412], ["Si", 0.3735, 0.1229, 0.039], ["Si", 0.1371, 0.877, 0.0404], ["Si", 0.3941, 0.63, 0.0463], ["Si", 0.6206, 0.3722, 0.0417], ["Si", 0.8837, 0.1301, 0.0434], ["Si", 0.6289, 0.8905, 0.0505], ["Si", 0.8698, 0.6258, 0.0406], ["Si", 0.9866, 0.2774, 0.9989], ["Si", 0.2888, 0.9616, 0.9885], ["Si", 0.979, 0.7787, 0.0008], ["Si", 0.3062, 0.4762, 0.0038], ["Si", 0.4489, 0.2998, 0.9995], ["Si", 0.7689, 0.9864, 0.0027], ["Si", 0.5078, 0.778, 0.0028], ["Si", 0.7631, 0.476, 0.9961], ["Al", 0.7784, 0.2184, 0.6027], ["O", 0.3417, 0.0344, 0.553], ["Al", 0.6731, 0.963, 0.7287], ["Al", 0.1446, 0.9556, 0.6603], ["O", 0.7092, 0.0296, 0.8574], ["Al", 0.0537, 0.2307, 0.8124], ["O", 0.0349, 0.198, 0.8682], ["O", 0.7372, 0.5791, 0.6464], ["Al", 0.476, 0.1668, 0.7483], ["Al", 0.7563, 0.5788, 0.7], ["O", 0.6597, 0.8366, 0.6942], ["Al", 0.1471, 0.1637, 0.9177], ["O", 0.6555, 0.4159, 0.5246], ["Al", 0.3054, 0.4534, 0.8239], ["Al", 0.4587, 0.6291, 0.5896], ["O", 0.079, 0.1449, 0.5521], ["O", 0.9724, 0.0637, 0.4815], ["O", 0.2783, 0.2605, 0.5904], ["Al", 0.9042, 0.0928, 0.7447], ["O", 0.2064, 0.9773, 0.7146], ["O", 0.8761, 0.6941, 0.7057], ["O", 0.6291, 0.7392, 0.9745], ["O", 0.1113, 0.6225, 0.6631], ["O", 0.3293, 0.207, 0.7206], ["O", 0.2385, 0.1711, 0.4823], ["Al", 0.6334, 0.1189, 0.5186], ["Al", 0.2558, 0.8358, 0.7437], ["O", 0.6109, 0.6165, 0.7264], ["O", 0.2091, 0.699, 0.4826], ["Al", 0.9623, 0.3945, 0.6182], ["O", 0.3098, 0.0055, 0.8601], ["O", 0.6697, 0.1834, 0.4689], ["O", 0.6778, 0.351, 0.6072], ["O", 0.4577, 0.9959, 0.6255], ["Al", 0.4665, 0.9327, 0.5369], ["N", 0.3906, 0.8439, 0.9728], ["O", 0.5162, 0.1595, 0.874], ["O", 0.1428, 0.9221, 0.5213], ["Al", 0.3157, 0.152, 0.8281], ["O", 0.0351, 0.1821, 0.7262], ["Al", 0.8355, 0.8382, 0.6785], ["Al", 0.6694, 0.8442, 0.8232], ["O", 0.2885, 0.2172, 0.8867], ["N", 0.0509, 0.7081, 0.5716], ["N", 0.7902, 0.1861, 0.5444], ["O", 0.6887, 0.4377, 0.7919], ["O", 0.467, 0.2204, 0.6407], ["Al", 0.3889, 0.9224, 0.8205], ["Al", 0.5422, 0.3663, 0.8158], ["Al", 0.809, 0.3523, 0.5246], ["N", 0.2485, 0.0516, 0.9461], ["Al", 0.9331, 0.0919, 0.5342], ["O", 0.929, 0.0927, 0.8009], ["Al", 0.1941, 0.7364, 0.8432], ["O", 0.5164, 0.851, 0.8449], ["Al", 0.741, 0.9579, 0.5907], ["O", 0.47, 0.2775, 0.9466], ["Al", 0.1419, 0.4713, 0.6819], ["Al", 0.396, 0.1483, 0.5906], ["Al", 0.3974, 0.8481, 0.6199], ["O", 0.288, 0.4148, 0.6652], ["Al", 0.8423, 0.4316, 0.816], ["O", 0.9445, 0.3428, 0.7835], ["O", 0.8368, 0.9683, 0.7163], ["O", 0.5161, 0.6696, 0.908], ["O", 0.8734, 0.3749, 0.9914], ["Al", 0.6458, 0.0831, 0.9107], ["O", 0.6146, 0.6099, 0.5682], ["N", 0.026, 0.2389, 0.948], ["O", 0.2063, 0.5916, 0.8166], ["O", 0.4004, 0.7922, 0.7237], ["N", 0.7106, 0.5003, 0.9447], ["Al", 0.3777, 0.0725, 0.9073], ["O", 0.8084, 0.7185, 0.8942], ["Al", 0.9158, 0.2531, 0.9037], ["Al", 0.7269, 0.5147, 0.5973], ["O", 0.0347, 0.7452, 0.8595], ["Al", 0.3656, 0.5958, 0.91], ["O", 0.4437, 0.4525, 0.586], ["O", 0.3707, 0.865, 0.4555], ["O", 0.292, 0.6045, 0.5968], ["O", 0.0253, 0.7434, 0.9526], ["O", 0.7065, 0.0853, 0.6275], ["O", 0.7526, 0.2222, 0.9126], ["O", 0.2384, 0.8395, 0.6326], ["Al", 0.4477, 0.8238, 0.909], ["O", 0.7247, 0.6809, 0.4861], ["O", 0.8719, 0.8817, 0.99], ["O", 0.4298, 0.7951, 0.5657], ["O", 0.0884, 0.5202, 0.7358], ["N", 0.8587, 0.3593, 0.4675], ["O", 0.2681, 0.8313, 0.8016], ["O", 0.3701, 0.3665, 0.456], ["Al", 0.5583, 0.3533, 0.5666], ["Al", 0.1911, 0.1287, 0.7356], ["Al", 0.4019, 0.3081, 0.6831], ["O", 0.7044, 0.0327, 0.9597], ["Al", 0.2004, 0.069, 0.5226], ["O", 0.0011, 0.3925, 0.6752], ["O", 0.5699, 0.0762, 0.7095], ["O", 0.1517, 0.1005, 0.6392], ["Al", 0.2814, 0.4288, 0.6005], ["O", 0.795, 0.4332, 0.7196], ["O", 0.7945, 0.8303, 0.6215], ["Al", 0.1175, 0.2152, 0.6011], ["O", 0.4633, 0.5085, 0.7983], ["O", 0.002, 0.8702, 0.6517], ["Al", 0.5275, 0.736, 0.6965], ["O", 0.6896, 0.6831, 0.8131], ["O", 0.0238, 0.5228, 0.4971], ["O", 0.1125, 0.7724, 0.7399], ["O", 0.5323, 0.3195, 0.7191], ["N", 0.8709, 0.464, 0.5712], ["Al", 0.6851, 0.3215, 0.7423], ["O", 0.4923, 0.561, 0.4835], ["O", 0.6083, 0.2266, 0.7877], ["O", 0.5142, 0.0118, 0.4887], ["O", 0.6242, 0.9717, 0.553], ["O", 0.4772, 0.7165, 0.6418], ["O", 0.3048, 0.737, 0.8864], ["Al", 0.8734, 0.9968, 0.8445], ["O", 0.5223, 0.201, 0.5547], ["Al", 0.9566, 0.8094, 0.908], ["O", 0.9418, 0.9625, 0.8931], ["O", 0.8024, 0.2124, 0.7285], ["O", 0.1829, 0.1433, 0.793], ["O", 0.9291, 0.5691, 0.8102], ["Al", 0.6741, 0.6568, 0.9285], ["O", 0.1551, 0.3746, 0.8127], ["Al", 0.5841, 0.0869, 0.8221], ["N", 0.4306, 0.0651, 0.7925], ["Al", 0.7076, 0.3787, 0.9047], ["O", 0.3888, 0.3038, 0.8182], ["Al", 0.1296, 0.771, 0.5225], ["Al", 0.4314, 0.3155, 0.8921], ["O", 0.5079, 0.9753, 0.9167], ["O", 0.8677, 0.8625, 0.456], ["O", 0.2981, 0.5398, 0.9563], ["Al", 0.5985, 0.5847, 0.7833], ["O", 0.5782, 0.3847, 0.8708], ["O", 0.3524, 0.4617, 0.8788], ["Al", 0.0804, 0.5079, 0.7936], ["Al", 0.628, 0.5766, 0.511], ["Al", 0.9488, 0.8331, 0.5973], ["O", 0.6496, 0.9616, 0.7831], ["Al", 0.9282, 0.3261, 0.7226], ["Al", 0.036, 0.6673, 0.7124], ["N", 0.1103, 0.4249, 0.5935], ["O", 0.8471, 0.3853, 0.8698], ["Al", 0.5595, 0.0922, 0.6534], ["O", 0.9333, 0.2363, 0.6178], ["Al", 0.171, 0.6935, 0.6164], ["Al", 0.8762, 0.7046, 0.8389], ["O", 0.8924, 0.9599, 0.5665], ["O", 0.8366, 0.853, 0.8204], ["Al", 0.0209, 0.5306, 0.5536]]}, "definitions": "The barrier for holes is the channel's valence edge less the insulator's, and that for electrons is the insulator's conduction edge less the channel's. By our own rule, the glass's valence edge passes over one filled level for every 20 anions, which in oxides usually puts it 0.2 to 0.7 eV under the highest, and with nitrogen can put it further. Its conduction edge passes over up to as many empty levels that are spread over fewer than ten atoms.", "run_times": ["r²SCAN and HSE06 on the channel's crystal in our DFT code (8 atoms): 26 s on 16 vCPUs (Intel Xeon).", "melt, quench and vibrations of the glass with PET-MAD, 6 runs (124 atoms): 1,336 to 3,092 s each on 4 vCPUs (AMD EPYC, Intel Xeon).", "r²SCAN relaxation of the glass in our DFT code, 6 runs (124 atoms): 96 to 401 s each on 16 vCPUs (AMD EPYC, Intel Xeon).", "levels of the glass in our DFT code, once with HSE06 and twice with dielectric-dependent PBE0, 6 runs (124 atoms): 102 to 258 s each on 16 vCPUs (AMD EPYC, Intel Xeon).", "melt and quench of the insulator on the channel with PET-MAD, 10 runs (244 atoms): 750 to 1,650 s each on 16 vCPUs (AMD EPYC, Intel Xeon).", "r²SCAN relaxation of the stack in our DFT code, 10 runs (244 atoms): 73 to 228 s each on 16 vCPUs (AMD EPYC, Intel Xeon)."]}